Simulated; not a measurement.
{"formula": "SnS2", "space_group": "R-3m", "property": "Seebeck coefficient against doping and temperature", "of": {"carriers": "holes"}, "method": {"name": "Boltzmann equation at a constant relaxation time, on r²SCAN's bands with spin–orbit coupling and without rVV10", "program": "The DFT code and BoltzTraP2 26.3.1", "known_error": "In our only tests with gaps over 1 eV in r²SCAN, on three oxides and TiCoSb, whose gaps reach 2.2 eV, it fell short of all 14 measured coefficients, typically by a third. Our checks add no k-points between the lines that a note describes, so a value can occasionally be off by several times what they show, above all where many bands cross near an edge, as in a supercell."}, "notes": ["Each mass is that of one parabolic band with as many holes and the same conductivity or Seebeck coefficient.", "The values without an axis are for grains of all orientations side by side.", "While one sign of carrier conducts, the coefficient depends on how the relaxation time changes with energy, and not on its length. The second set of values has scattering in proportion to the density of states, which in doped crystals missed measurements by more, nearly always falling short, and sometimes had the wrong sign.", "Doping only moves the Fermi level in the static crystal's bands, which is crude at 10²¹ per cm³. Phonon drag and polarons are left out, and whether the crystal can be so doped or so heated isn't calculated.", "The remaining notes are on the crystal's structure and ground state.", "A crystal with this formula and space group has been made, but this one began from another, predicted structure, and needn't have the same arrangement of atoms.", "The gap in r²SCAN+rVV10 is typically 20 to 30% too narrow, by our tests."], "caution": "Some of these results are doubtful; see the notes after them.", "structure": {"cell": {"a": 3.661, "c": 35.928}, "sites": [["Sn", "6c", 0, 0, 0.0829], ["S", "6c", 0, 0, 0.2097], ["S", "6c", 0, 0, 0.3755]], "relaxed_in": "r²SCAN+rVV10", "starting_structure": "a calculated one from the Open Quantum Materials Database"}, "values": {"net_doping_per_cm3": [1e+18, 1e+19, 1e+20, 1e+21], "seebeck_coefficient_microvolt_per_K": {"300 K": [702, 503, 306, 118], "600 K": [780, 582, 384, 193], "900 K": [832, 636, 438, 245]}, "seebeck_coefficient_with_scattering_by_density_of_states_microvolt_per_K": {"300 K": [672, 474, 278, 91], "600 K": [736, 538, 340, 144], "900 K": [766, 584, 386, 192]}, "seebeck_coefficient_by_axis_microvolt_per_K": {"a": {"300 K": [709, 511, 315, 146], "600 K": [822, 623, 426, 238], "900 K": [870, 677, 479, 284]}, "c": {"300 K": [698, 500, 302, 104], "600 K": [754, 556, 357, 160], "900 K": [797, 599, 401, 206]}}, "conductivity_over_relaxation_time_1e18_per_ohm_m_s": {"300 K": [0.024, 0.24, 2.4, 22], "600 K": [0.021, 0.21, 2.0, 19], "900 K": [0.018, 0.18, 1.7, 17]}, "conductivity_over_relaxation_time_by_axis_1e18_per_ohm_m_s": {"a": {"300 K": [0.011, 0.11, 1.1, 11], "600 K": [0.012, 0.12, 1.2, 12], "900 K": [0.012, 0.12, 1.2, 13]}, "c": {"300 K": [0.049, 0.49, 4.9, 45], "600 K": [0.038, 0.38, 3.7, 33], "900 K": [0.028, 0.28, 2.7, 25]}}, "undoped_seebeck_coefficient_microvolt_per_K": {"900 K": -433}, "undoped_seebeck_coefficient_with_scattering_by_density_of_states_microvolt_per_K": {"900 K": -873}, "undoped_seebeck_coefficient_by_axis_microvolt_per_K": {"a": {"900 K": -672}, "c": {"900 K": 672}}, "undoped_conductivity_over_relaxation_time_1e18_per_ohm_m_s": {"900 K": 0.0014}, "undoped_conductivity_over_relaxation_time_by_axis_1e18_per_ohm_m_s": {"a": {"900 K": 0.0017}, "c": {"900 K": 0.00074}}, "undoped_carriers_of_each_sign_per_cm3": {"900 K": 2.1e+16}, "fermi_level_below_the_valence_band_top_eV": {"300 K": [-0.15, -0.09, -0.03, 0.06], "600 K": [-0.35, -0.23, -0.11, 0.02], "900 K": [-0.58, -0.4, -0.22, -0.03]}, "conductivity_mass_in_electron_masses": {"300 K": [1.2, 1.2, 1.2, 1.3], "600 K": [1.4, 1.4, 1.4, 1.5], "900 K": [1.6, 1.6, 1.6, 1.7]}, "seebeck_mass_in_electron_masses": {"300 K": [5.0, 5.0, 5.0, 4.4], "600 K": [4.6, 4.6, 4.6, 4.5], "900 K": [4.7, 4.7, 4.7, 4.7]}, "highest_power_factor_over_relaxation_time_1e10_W_per_m_K2_s": {"300 K": 34, "600 K": 72, "900 K": 100}, "doping_at_that_power_factor_per_cm3": {"300 K": 5e+20, "600 K": 1e+21, "900 K": 1e+21}, "seebeck_coefficient_at_that_power_factor_microvolt_per_K": {"300 K": 168, "600 K": 193, "900 K": 245}, "gap_of_these_bands_eV": 1.62}, "ground_state": {"method": "r²SCAN+rVV10", "program": "dft", "energy_above_hull_meV_per_atom": 0, "magnetic_order": "none"}, "notes_on_the_results": {"notes": ["The bands have a gap of 1.62 eV, against a gap of 1.61 eV without spin–orbit coupling.", "Within 0.3 eV of their top, the valence bands have maxima at a point near k = (0.12, 0.13, 0) (6 valleys), at a point near k = (0, 0.18, 0.67) (6 valleys, 0.15 eV lower), at a point near k = (0.14, 0, 0.29) (6 valleys, 0.17 eV lower), at a point near k = (0, 0.13, 0.12) (6 valleys, 0.20 eV lower) and further off at other points. Here k is in the reciprocal axes of the conventional cell. Valleys with a barrier of under 15 meV between them count as one. Where two bands cross, the interpolation can make the crossing look like a valley.", "The sums count the calculated bands' states within 1.2 eV of the band edges, with BoltzTraP2's limit on the Fermi function's argument (fd._FD_XMAX) set to 60. For the second set, our script finds the mean squared velocity at each energy in bins of 0.005 meV, on up to eight randomly shifted k-meshes.", "BoltzTraP2 interpolated the bands from 1,479 k-points that symmetry leaves distinct, and misses further points near the edges by about 1 meV. The crystal's lattice planes lie up to 12.0 Å apart, so each k-point near a band edge was put on a line of 16 across the zone, at right angles to those planes. As a check, the sums were repeated with lines of half as many, and with a Fourier series that is smoother from one line to the next, each time with other random shifts. That changes the given tables of Seebeck coefficients and conductivities by 1% or less, with a coefficient's size taken as at least 86 μV/K and at most 500.", "At 900 K and light doping, the undoped crystal's own electrons and holes shrink the second set's values. Those values then hang on the gap.", "The undoped values hang on the gap, and the coefficient above all on the assumption that electrons and holes have the same relaxation time. At 900 K they hold only for a perfect crystal, since a real one's defects can outnumber so few carriers. At 300 and 600 K so few carriers cross the gap that they aren't given.", "The highest power factor is sought among the dopings of 10¹⁷ to 10²¹ per cm³ that give the coefficient the carriers' own sign, and leave the Fermi level within 0.5 eV of the gap. At 600 and 900 K it is still rising at one of those limits."]}, "run_times": {"this_property": ["r²SCAN single point, 2 runs (6 atoms): 6 s (100 k-points) and 7 s (338 k-points) on 4 vCPUs (AMD EPYC).", "r²SCAN single point with band energies, 4 runs (6 atoms, 100 k-points): from 6 s (bands at 27 k-points) to 8 s (bands at 51 k-points) on 4 vCPUs (AMD EPYC), summing to 28 s.", "r²SCAN+SOC single point with band energies, 3 runs (6 atoms, 100 k-points): from 8 s (bands at 42 k-points) to 24 s (bands at 179 k-points) on 16 vCPUs (Intel Xeon), summing to 45 s.", "r²SCAN+SOC single point with band energies, 5 runs (6 atoms, 100 k-points): from 53 s to 2.5 min (both of those: bands at 228 k-points) on 4 vCPUs (Intel Xeon), summing to 8.2 min.", "BoltzTraP2, band interpolation and Boltzmann transport, 3 runs (6 atoms, 12 bands): from 32 s (747 irreducible k-points) to 50 s (1,479 irreducible k-points) on 4 vCPUs (Intel Xeon), summing to 2.2 min.", "BoltzTraP2, band interpolation and search for valleys (6 atoms, 12 bands, 343 irreducible k-points): 7 s on 4 vCPUs (AMD EPYC).", "Together these used 57 vCPU-minutes."]}}